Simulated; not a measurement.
{"formula": "C15H13Cl2NOS", "space_group": "P-1", "property": "electric field gradients and quadrupole couplings", "method": {"name": "r²SCAN+rVV10", "program": "dft", "known_error": "In our tests on 74 crystals, 83 quadrupole couplings of various elements lay typically 10% from the measured ones, and within 25% four times in five, though small ones can be far off."}, "notes": ["The gradients are for atoms at rest. Vzz is the tensor's principal value of largest size. A coupling is the size of eQVzz/h, for the isotope's tabulated quadrupole moment Q (Stone, IAEA, INDC(NDS)-0833, 2021). A site's number counts its element's sites in the structure's order.", "Our tests had no ²H, and no ¹⁴N in a molecule. Where water or a CH₃, NH₃ or NH₄ group turns, a measured coupling is an average, and can be far smaller."], "caution": "Some of these results are doubtful; see the notes after them.", "structure": {"cell": {"a": 7.19, "b": 7.838, "c": 13.039, "alpha": 90.97, "beta": 78.8, "gamma": 73.45}, "sites": [["C", "2i", 0.0194, 0.277, 0.4426], ["C", "2i", 0.0675, 0.1313, 0.6093], ["C", "2i", 0.099, 0.365, 0.3655], ["C", "2i", 0.142, 0.2204, 0.517], ["C", "2i", 0.1365, 0.9741, 0.7648], ["C", "2i", 0.159, 0.8287, 0.929], ["C", "2i", 0.2011, 0.0477, 0.6765], ["C", "2i", 0.2318, 0.3474, 0.9398], ["C", "2i", 0.2495, 0.8992, 0.8411], ["C", "2i", 0.2561, 0.7605, 0.0073], ["C", "2i", 0.3142, 0.27, 0.4909], ["C", "2i", 0.4547, 0.6325, 0.1715], ["C", "2i", 0.447, 0.8997, 0.8368], ["C", "2i", 0.4561, 0.7559, 1.0006], ["C", "2i", 0.4526, 0.1695, 0.0867], ["H", "2i", -0.0181, 0.9748, 0.7808], ["H", "2i", 0.0057, 0.8311, 0.9355], ["H", "2i", 0.1217, 0.7492, 0.5518], ["H", "2i", 0.1614, 0.3834, 1.0223], ["H", "2i", 0.1792, 0.7085, 0.0735], ["H", "2i", 0.173, 0.4606, 0.8963], ["H", "2i", 0.193, 0.2314, 0.9127], ["H", "2i", 0.3034, 0.1615, 0.092], ["H", "2i", 0.354, 0.0476, 0.6554], ["H", "2i", 0.3251, 0.7409, 0.2101], ["H", "2i", 0.4076, 0.5144, 0.1574], ["H", "2i", 0.4436, 0.3996, 0.775], ["H", "2i", 0.478, 0.0413, 0.227], ["O", "2i", 0.1087, 0.8664, 0.374], ["N", "2i", 0.4437, 0.316, 0.925], ["S", "2i", 0.3257, 0.3842, 0.3797], ["Cl", "2i", 0.0036, 0.5448, 0.7366], ["Cl", "2i", 0.489, 0.759, 0.4488]], "relaxed_in": "r²SCAN+rVV10", "starting_structure": "a measured one from the Crystallography Open Database"}, "values": {"sites": {"C1": {"Vzz_1e21_V_per_m2": 2.04, "asymmetry": 0.43}, "C2": {"Vzz_1e21_V_per_m2": 3.95, "asymmetry": 0.29}, "C3": {"Vzz_1e21_V_per_m2": 3.34, "asymmetry": 0.01}, "C4": {"Vzz_1e21_V_per_m2": 1.32, "asymmetry": 0.46}, "C5": {"Vzz_1e21_V_per_m2": 3.98, "asymmetry": 0.28}, "C6": {"Vzz_1e21_V_per_m2": 3.18, "asymmetry": 0.22}, "C7": {"Vzz_1e21_V_per_m2": 1.85, "asymmetry": 0.54}, "C8": {"Vzz_1e21_V_per_m2": 2.9, "asymmetry": 0.06}, "C9": {"Vzz_1e21_V_per_m2": 1.84, "asymmetry": 0.25}, "C10": {"Vzz_1e21_V_per_m2": 1.64, "asymmetry": 0.52}, "C11": {"Vzz_1e21_V_per_m2": 2.6, "asymmetry": 0.12}, "C12": {"Vzz_1e21_V_per_m2": 3.17, "asymmetry": 0.13}, "C13": {"Vzz_1e21_V_per_m2": 3.12, "asymmetry": 0.15}, "C14": {"Vzz_1e21_V_per_m2": -2.67, "asymmetry": 0.82}, "C15": {"Vzz_1e21_V_per_m2": 1.84, "asymmetry": 0.54}, "H1": {"Vzz_1e21_V_per_m2": 2.78, "asymmetry": 0.03, "isotope": "2H", "quadrupole_coupling_size_MHz": 0.192, "highest_NQR_line_MHz": 0.146}, "H2": {"Vzz_1e21_V_per_m2": 2.91, "asymmetry": 0.07, "isotope": "2H", "quadrupole_coupling_size_MHz": 0.201, "highest_NQR_line_MHz": 0.154}, "H3": {"Vzz_1e21_V_per_m2": 2.91, "asymmetry": 0.05, "isotope": "2H", "quadrupole_coupling_size_MHz": 0.201, "highest_NQR_line_MHz": 0.154}, "H4": {"Vzz_1e21_V_per_m2": 2.75, "asymmetry": 0.06, "isotope": "2H", "quadrupole_coupling_size_MHz": 0.19, "highest_NQR_line_MHz": 0.146}, "H5": {"Vzz_1e21_V_per_m2": 2.91, "asymmetry": 0.1, "isotope": "2H", "quadrupole_coupling_size_MHz": 0.201, "highest_NQR_line_MHz": 0.156}, "H6": {"Vzz_1e21_V_per_m2": 2.8, "asymmetry": 0.08, "isotope": "2H", "quadrupole_coupling_size_MHz": 0.194, "highest_NQR_line_MHz": 0.149}, "H7": {"Vzz_1e21_V_per_m2": 2.64, "asymmetry": 0.06, "isotope": "2H", "quadrupole_coupling_size_MHz": 0.182, "highest_NQR_line_MHz": 0.14}, "H8": {"Vzz_1e21_V_per_m2": 2.96, "asymmetry": 0.1, "isotope": "2H", "quadrupole_coupling_size_MHz": 0.205, "highest_NQR_line_MHz": 0.158}, "H9": {"Vzz_1e21_V_per_m2": 2.91, "asymmetry": 0.1, "isotope": "2H", "quadrupole_coupling_size_MHz": 0.201, "highest_NQR_line_MHz": 0.156}, "H10": {"Vzz_1e21_V_per_m2": 2.63, "asymmetry": 0.06, "isotope": "2H", "quadrupole_coupling_size_MHz": 0.182, "highest_NQR_line_MHz": 0.139}, "H11": {"Vzz_1e21_V_per_m2": 2.66, "asymmetry": 0.07, "isotope": "2H", "quadrupole_coupling_size_MHz": 0.184, "highest_NQR_line_MHz": 0.141}, "H12": {"Vzz_1e21_V_per_m2": 2.78, "asymmetry": 0.09, "isotope": "2H", "quadrupole_coupling_size_MHz": 0.192, "highest_NQR_line_MHz": 0.148}, "H13": {"Vzz_1e21_V_per_m2": 2.85, "asymmetry": 0.06, "isotope": "2H", "quadrupole_coupling_size_MHz": 0.197, "highest_NQR_line_MHz": 0.151}, "O": {"Vzz_1e21_V_per_m2": -16.4, "asymmetry": 0.02, "isotope": "17O", "quadrupole_coupling_size_MHz": 10.1, "highest_NQR_line_MHz": 3.04}, "N": {"Vzz_1e21_V_per_m2": -10.0, "asymmetry": 0.05, "isotope": "14N", "quadrupole_coupling_size_MHz": 4.96, "highest_NQR_line_MHz": 3.78}, "S": {"Vzz_1e21_V_per_m2": 17.9, "asymmetry": 0.67, "isotope": "33S", "quadrupole_coupling_size_MHz": 30.0, "highest_NQR_line_MHz": 16.1}, "Cl1": {"Vzz_1e21_V_per_m2": 36.6, "asymmetry": 0.04, "Vzz_axis": "towards a neighbouring C", "isotope": "35Cl", "quadrupole_coupling_size_MHz": 72.4, "highest_NQR_line_MHz": 36.2}, "Cl2": {"Vzz_1e21_V_per_m2": 37.5, "asymmetry": 0.09, "Vzz_axis": "towards a neighbouring C", "isotope": "35Cl", "quadrupole_coupling_size_MHz": 74.0, "highest_NQR_line_MHz": 37.1}}}, "ground_state": {"method": "r²SCAN+rVV10", "program": "dft", "energy_above_hull_meV_per_atom": 274, "magnetic_order": "none"}, "notes_on_the_results": {"notes": ["By Löwdin's projections, Cl1's p orbital along the axis of Vzz holds 1.25 electrons, and the two across it 1.93 each on average; Cl2's p orbital along the axis of Vzz holds 1.22 electrons, and the two across it 1.92 each on average. These counts move charge from anions to cations, so they compare only between sites with like neighbours, and to about 0.03 electron. In our tests such counts followed large changes of a gradient, but not always those of about 10%.", "Where the asymmetry is near 1, Vzz's sign and axis say little.", "The remaining notes are on the crystal's structure and ground state.", "Its volume ends 8% smaller than in the measured structure from which it began. The calculation leaves out thermal and zero-point expansion.", "In our tests on crystals of molecules, so narrow a gap in r²SCAN+rVV10 was typically 25 to 40% narrower than HSE06's, which may itself be too narrow."]}, "run_times": {"this_property": ["r²SCAN+rVV10 single point with electric field gradients (66 atoms, 72 k-points): 30 s on 16 vCPUs (AMD EPYC).", "r²SCAN+rVV10 single point (66 atoms, 72 k-points): 47 s on 16 vCPUs (AMD EPYC).", "Together these used 21 vCPU-minutes."]}}